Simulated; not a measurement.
{"material": "amorphous Cu₆₆Ni₁₉P₁₅", "family": "amorphous metals", "design": {"base": "Cu", "second": "Ni", "second_percent": 19, "third": "P", "third_percent": 15, "fourth": null, "fourth_percent": 0}, "nominal_atomic_percent": {"Cu": 66.0, "Ni": 19.0, "P": 15.0}, "method": "One cell of this glass, which learned potentials quenched from the melt and DFT then relaxed. One cell's values scatter about the glass's. So fast a quench leaves more disorder than a real glass has, and the composition may really crystallise or unmix. VASP then calculated the cells in r²SCAN at one k-point, without spin. A cell counts as relaxed if no force is over 0.15 eV/Å. A learned potential proposes how the ions follow a strain, and directions in which it slides are pinned. That can leave one cell's modulus a fifth too high. The moduli are Voigt's averages, an upper bound. Neighbours are counted within the mean of their solid-angle shells (but within 0.4 Å of the sum of their covalent radii for a pair of B or P with B, Si, P or Ge), and their means are over the atoms. The mean bond length averages each kind of bond's median. The formation energy is from the elements' crystals and molecules, whose runs had their own cutoff and k-meshes, with no correction.", "check_against_measurements": {"summary": "Against measurements on amorphous metals, this method's mean error, and its root-mean-square error in a change, were: density 3% high and 9% (31 cases); Young's modulus 9% low and 17% (58 cases, and 2 with no value). Over amorphous materials of all sorts, they were 1% high and 2% for 50 bond lengths, and 1% high and 13% for 53 coordination numbers. No formation energy or thermal conductivity was compared. Magnetisations were compared almost only for alloys rich in Fe, Co and Ni. The spins start parallel, so a dilute alloy can keep a moment here and really be no ferromagnet, as Co₄₅Y₅₅ did, with 0.12 T.", "properties": {"density": {"bar": "missed, with an error in a change of 9%, against a bar of 5.5% and 80% for predicting no change", "least_change_taken_as_resolved": "10%"}, "Young's modulus": {"bar": "missed, with an error in a change of 17% (20% among films), against a bar of 11% and 81% for predicting no change", "least_change_taken_as_resolved": "22%"}}}, "caution": "Some of these results are doubtful; see the notes after them.", "atoms_in_the_cell": {"Cu": 65, "Ni": 19, "P": 15}, "density_g_per_cm3": 8.188, "mean_coordination": 11.798, "mean_bond_length_angstrom": 2.521, "formation_energy_ev_per_atom": -0.056, "failures": ["It gave no elastic constants. They came out unstable, which this method's noise can cause."], "structure_from_the_learned_potential": {"cubic_cell_side_angstrom": 10.456, "positions_angstrom": {"Cu": [[4.629, 2.556, 1.508], [1.556, 7.573, 9.351], [9.471, 6.636, 5.864], [4.023, 10.422, 5.727], [2.627, 3.279, 7.91], [8.447, 0.974, 0.703], [0.079, 8.82, 6.324], [9.28, 9.367, 2.25], [2.068, 9.046, 4.841], [8.56, 3.3, 9.762], [8.35, 9.59, 7.418], [10.3, 0.799, 6.604], [1.757, 1.371, 9.432], [4.367, 9.391, 3.603], [7.301, 9.171, 0.632], [0.646, 9.713, 8.535], [7.662, 2.898, 4.463], [5.239, 3.303, 4.055], [3.775, 1.418, 3.53], [6.331, 4.382, 0.076], [2.857, 7.497, 3.034], [8.465, 8.762, 4.963], [10.277, 5.308, 10.099], [1.85, 3.691, 10.244], [2.803, 4.823, 5.884], [6.943, 5.12, 3.554], [1.82, 10.002, 2.611], [0.142, 1.342, 2.481], [7.393, 6.776, 7.419], [3.009, 4.217, 1.979], [6.968, 4.084, 8.047], [8.465, 7.098, 3.044], [6.028, 0.838, 4.286], [7.944, 5.808, 9.627], [9.714, 7.402, 8.369], [7.117, 1.594, 8.428], [10.196, 10.237, 4.306], [9.253, 5.037, 7.821], [8.157, 0.709, 5.536], [7.846, 4.776, 5.864], [9.443, 1.052, 8.867], [0.244, 3.095, 8.275], [1.77, 0.917, 4.657], [5.457, 7.202, 3.422], [9.526, 4.912, 3.968], [6.166, 9.754, 8.775], [5.971, 8.772, 5.572], [9.068, 7.415, 0.575], [0.857, 8.161, 1.382], [6.753, 6.659, 1.368], [1.442, 5.578, 3.732], [2.29, 1.813, 1.464], [3.828, 7.47, 5.35], [8.733, 2.748, 6.866], [0.243, 10.382, 0.476], [1.991, 3.222, 3.879], [1.155, 5.488, 8.057], [1.423, 6.83, 5.881], [0.234, 7.801, 3.837], [6.27, 7.493, 9.644], [3.926, 5.381, 3.899], [3.21, 6.555, 7.55], [4.384, 3.252, 9.546], [2.459, 8.781, 7.194], [6.915, 9.168, 3.09]], "Ni": [[6.963, 3.049, 2.057], [0.477, 3.845, 1.898], [8.226, 0.954, 3.113], [6.134, 0.586, 1.784], [6.222, 2.513, 6.224], [2.602, 9.797, 0.175], [5.405, 5.574, 5.98], [5.165, 5.544, 8.574], [3.591, 2.487, 5.725], [1.887, 5.977, 0.885], [4.634, 1.428, 7.769], [0.31, 4.458, 5.992], [2.167, 0.806, 7.102], [4.051, 8.348, 9.211], [10.058, 2.398, 4.647], [8.609, 4.917, 1.536], [4.477, 6.152, 0.551], [4.695, 0.776, 10.17], [4.992, 8.655, 1.278]], "P": [[7.188, 6.85, 5.014], [6.477, 2.028, 0.095], [3.066, 7.779, 0.759], [5.227, 7.586, 7.493], [10.419, 6.084, 1.983], [0.053, 2.335, 0.223], [3.983, 0.169, 1.686], [5.283, 4.753, 2.099], [9.037, 3.012, 2.716], [1.347, 2.613, 6.083], [6.204, 0.325, 6.66], [3.097, 5.323, 9.479], [9.013, 9.267, 9.598], [4.771, 3.797, 7.131], [3.377, 10.34, 8.623]]}}, "structure_relaxed_by_dft": {"cubic_cell_side_angstrom": 10.501, "positions_angstrom": {"Cu": [[4.622, 2.556, 1.415], [1.558, 7.634, 9.348], [9.511, 6.667, 5.903], [4.037, 10.495, 5.729], [2.655, 3.273, 7.927], [8.453, 0.922, 0.711], [0.116, 8.864, 6.338], [9.331, 9.419, 2.288], [2.084, 9.082, 4.822], [8.625, 3.288, 9.836], [8.456, 9.628, 7.374], [10.336, 0.814, 6.654], [1.696, 1.354, 9.45], [4.412, 9.495, 3.601], [7.302, 9.158, 0.731], [0.575, 9.756, 8.557], [7.677, 2.929, 4.502], [5.255, 3.36, 4.107], [3.758, 1.491, 3.492], [6.331, 4.39, 0.109], [2.96, 7.562, 2.952], [8.522, 8.787, 4.978], [10.313, 5.271, 10.168], [1.885, 3.675, 10.271], [2.841, 4.864, 5.91], [6.957, 5.168, 3.575], [1.765, 10.034, 2.597], [0.112, 1.353, 2.496], [7.42, 6.726, 7.481], [3.002, 4.216, 2.031], [7.013, 4.101, 8.11], [8.48, 7.154, 3.026], [6.023, 0.922, 4.291], [7.984, 5.781, 9.71], [9.759, 7.44, 8.404], [7.067, 1.627, 8.513], [10.241, 10.291, 4.341], [9.314, 5.036, 7.882], [8.164, 0.704, 5.521], [7.886, 4.815, 5.902], [9.441, 1.044, 8.935], [0.244, 3.083, 8.313], [1.785, 0.924, 4.674], [5.517, 7.309, 3.461], [9.627, 4.956, 3.986], [6.452, 9.735, 8.874], [6.016, 8.843, 5.631], [9.105, 7.435, 0.556], [0.864, 8.158, 1.366], [6.766, 6.638, 1.406], [1.524, 5.647, 3.72], [2.254, 1.826, 1.453], [3.841, 7.541, 5.367], [8.738, 2.741, 6.915], [0.193, 10.382, 0.464], [1.918, 3.261, 3.932], [1.193, 5.489, 8.144], [1.431, 6.862, 5.938], [0.225, 7.825, 3.848], [6.294, 7.465, 9.737], [3.978, 5.454, 3.934], [3.237, 6.614, 7.615], [4.489, 3.204, 9.5], [2.475, 8.841, 7.224], [6.948, 9.279, 3.163]], "Ni": [[6.952, 3.056, 2.117], [0.474, 3.873, 1.868], [8.254, 0.994, 3.11], [6.114, 0.582, 1.809], [6.248, 2.504, 6.273], [2.556, 9.842, 0.143], [5.472, 5.741, 6.031], [5.201, 5.559, 8.608], [3.612, 2.502, 5.741], [1.907, 5.968, 0.814], [4.619, 1.416, 7.775], [0.316, 4.481, 6.042], [2.196, 0.827, 7.133], [4.161, 8.457, 9.245], [10.074, 2.405, 4.689], [8.643, 4.918, 1.574], [4.5, 6.176, 0.555], [4.831, 0.649, 10.165], [4.954, 8.71, 1.286]], "P": [[7.238, 6.91, 5.026], [6.525, 2.038, 0.144], [3.066, 7.803, 0.654], [5.274, 7.596, 7.539], [10.478, 6.113, 1.992], [0.085, 2.306, 0.277], [3.954, 0.191, 1.648], [5.263, 4.741, 2.134], [9.074, 3.052, 2.762], [1.324, 2.616, 6.113], [6.236, 0.343, 6.729], [3.186, 5.261, 9.497], [8.874, 9.272, 9.584], [4.812, 3.876, 7.072], [3.37, 10.392, 8.666]]}}, "notes_on_the_results": {"known_limit": "This method's moduli of metallic glasses are probably too high for r²SCAN, because DFT's stresses are taken along the ions' moves that a learned potential proposes. "}, "run_times": ["melt and quench on the learned potential PET-MAD-S 1.6 (with VASP's single points, to correct its pressure), 6 runs (99 to 101 atoms): 4,922 to 6,793 s each on 4 vCPUs (AMD EPYC).", "r²SCAN relaxation in VASP, 6 runs (99 to 101 atoms): 845 to 2,776 s each on 16 vCPUs (AMD EPYC, Intel Xeon).", "r²SCAN elastic constants in VASP, 4 runs (99 to 101 atoms): 977 to 1,622 s each on 16 vCPUs (AMD EPYC, Intel Xeon).", "r²SCAN elastic constants in VASP, with no result, 2 runs: 1,046 to 1,901 s each on 16 vCPUs (AMD EPYC, Intel Xeon)."]}